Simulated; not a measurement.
{"reaction": "SnMe3I → SnMe2I + Me", "what": "Loss of Me from iodotrimethyltin as a radical, in the gas", "ligands": {"Me": "methyl"}, "about": "Each species is calculated as one uncharged molecule in vacuum, in its lowest form found, whatever its form in a real solid, liquid or vapour. Molecules are chosen to fill series, and some have never been made.", "series": ["Loss of Me from MMe3I as a radical, in the gas", "Loss of X from SnIX3 as a radical, in the gas", "Loss of Me from SnMe3Z as a radical, in the gas"], "method": {"program": "The DFT code, in Gaussian basis sets, with all electrons and scalar relativity (X2C).", "structures": "Shapes, conformers and spins were searched with the learned potential OrbMol-v2. The lowest few of each spin were then relaxed in PBE0-D3(BJ), which also gave the harmonic vibrations. That used x2c-TZVPPall on C and H, and the energies' basis on other atoms.", "energies": "Single points on those structures, each with a search for lower electronic states, in x2c-TZVPPall (quadruple zeta from K on) with added diffuse functions, and with no counterpoise correction. Open shells are unrestricted, and so is a singlet where that lowers it. Each species has the spin that is lowest in ωB97M-V, which is the main method. ωB97M(2) is a double hybrid.", "CCSD(T)": "On restricted Hartree–Fock orbitals, in x2c-TZVPPall, plus MP2's change on going to x2c-QZVPPall with added diffuse functions. Hf to Hg instead have cc-pwCVTZ-PP and cc-pwCVQZ-PP, with core potentials. The valence is correlated, with any shells just under it, and the rest is frozen. It isn't extrapolated to a complete basis.", "thermal_terms": "An ideal gas at 1 bar, of rigid rotors with PBE0-D3(BJ)'s unscaled harmonic vibrations. The entropy of modes under about 100 cm⁻¹ is damped by Grimme's formula. Only one conformer counts, so entropies and free energies of floppy molecules are rough. All the methods share these terms, and the spin–orbit shift.", "charges_and_bond_orders": "Intrinsic charges and spin populations come from the DFT code's own form of intrinsic atomic orbitals, and bond orders are Wiberg–Mayer indices in similar orbitals.", "spin_orbit_coupling": "Its shift is that of self-consistent two-component PBE0, in a triple-zeta basis with spin–orbit core potentials on heavy atoms. A light degenerate radical has its first-order lowering instead, and a free F, Cl or Br atom has its hydride's shift plus that lowering (an atom's from the DFT code's built-in PBE atom)."}, "check_against_measurements": "On 36 measured main-group bond enthalpies (nearly all to H, halogens or alkyls, and none of them to Ga or In), ωB97M-V is off by a mean of 10 kJ/mol (3.1%), and passes the marks that were set beforehand. Its changes between like molecules are 18% off, and 40 of the 40 clear ones have the right sign. The other methods' mean errors are PBE0-D3(BJ) 4.7% on 39, r²SCAN-D4 5.4% on 39, ωB97M(2) 3.3%, CCSD(T) 3.3% on 38. Cases that the two ωB97M functionals were probably fitted to don't count for those.", "check_of_the_search": "Of 139 random reactions that were searched again, with 2.5 times the effort and other random starts, 0 of 263 species and 2 of 32 saddles came out over 4 kJ/mol lower. The largest fall in a barrier was 41 kJ/mol (13%). The reaction enthalpies moved by a mean of 0.1 kJ/mol (0.04%). That leaves out 1 whose repeat hadn't ended.", "products_less_reactants": {"enthalpy_at_298_K_kJ_per_mol": {"ωB97M-V": 286.0, "PBE0-D3(BJ)": 275.6, "r²SCAN-D4": 255.7, "ωB97M(2)": 291.6, "CCSD(T)": 286.7}, "agreement": "The 5 values agree on its sign. They span 36 kJ/mol, or 13% of ωB97M-V's.", "its_parts_kJ_per_mol": {"ωB97M-V electronic energy": 301.4, "spin–orbit shift": -0.9, "PBE0-D3(BJ) zero-point energy": -18.6, "heating to 298 K": 4.1}, "PBE0-D3(BJ)_entropy_at_298_K_J_per_mol_K": 165, "ωB97M-V_Gibbs_energy_at_1_bar_kJ_per_mol": {"298 K": 237, "500 K": 202, "700 K": 168}, "D3(BJ)_dispersion's_part_of_PBE0's_value_kJ_per_mol": 7.6}, "the_broken_bond_in_PBE0-D3(BJ)": {"ligand": "Me", "distances_Å": {"Sn–C": 2.138}, "bond_order": 0.88, "relaxed_force_constant_N_per_m": 217, "ligand's_intrinsic_charge_e": -0.26, "ligand's_Bader_charge_e": -0.35, "electronic_energy_to_part_the_unrelaxed_fragments_kJ_per_mol": 322, "their_relaxation_afterwards_kJ_per_mol": {"the rest": -1, "the ligand": -30}}, "ceilings_on_the_rate": {"method": "A rough ceiling, as no path was searched: the equilibrium constant, times the rate at which the two products would rejoin if every collision of hard spheres 5 Å across did so, and at most kT/h. A barrier to rejoining, a change of spin or the need to line up makes the real rate lower, perhaps by powers of ten. It's the forward rate alone, in the high-pressure limit, so a small molecule at a reactor's pressure can be far slower, and a surface far faster. The rates aren't checked against measurements, and an error of 10 kJ/mol changes one 8-fold at 300 °C. The methods share their entropies, whose error can be tenfold too, and isn't in the spread.", "200 °C": {"log10_of_the_rate_per_s": {"ωB97M-V": -12.8, "PBE0-D3(BJ)": -11.7, "r²SCAN-D4": -9.5, "ωB97M(2)": -13.5, "CCSD(T)": -12.9}, "spread_across_methods_in_powers_of_ten": 4.0, "in_ωB97M-V": {"set_by": "the products' parting", "ΔH_kJ_per_mol": 286, "log10_of_the_prefactor_of_exp(−ΔH/RT)_per_s": 18.7}}, "300 °C": {"log10_of_the_rate_per_s": {"ωB97M-V": -7.3, "PBE0-D3(BJ)": -6.4, "r²SCAN-D4": -4.6, "ωB97M(2)": -7.8, "CCSD(T)": -7.4}, "spread_across_methods_in_powers_of_ten": 3.3, "in_ωB97M-V": {"set_by": "the products' parting", "ΔH_kJ_per_mol": 285, "log10_of_the_prefactor_of_exp(−ΔH/RT)_per_s": 18.7}}, "400 °C": {"log10_of_the_rate_per_s": {"ωB97M-V": -3.5, "PBE0-D3(BJ)": -2.7, "r²SCAN-D4": -1.1, "ωB97M(2)": -3.9, "CCSD(T)": -3.5}, "spread_across_methods_in_powers_of_ten": 2.8, "in_ωB97M-V": {"set_by": "the products' parting", "ΔH_kJ_per_mol": 285, "log10_of_the_prefactor_of_exp(−ΔH/RT)_per_s": 18.6}}}, "species": [{"species": "SnMe3I", "name": "iodotrimethyltin", "formula": "C3H9ISn", "spin": "singlet", "starts_relaxed": {"by the learned potential": 16, "by DFT, until clearly higher": 1}, "in_PBE0-D3(BJ)": {"bonds_to_the_centre": [{"ligand": "Me", "count": 3, "distances_Å": {"Sn–C": 2.138}, "bond_order": 0.88, "relaxed_force_constant_N_per_m": 217, "ligand's_intrinsic_charge_e": -0.26}, {"ligand": "I", "count": 1, "distances_Å": {"Sn–I": 2.715}, "bond_order": 0.88, "relaxed_force_constant_N_per_m": 139, "ligand's_intrinsic_charge_e": -0.31}], "angles_degrees": {"C–Sn–C": [113], "C–Sn–I": [106]}, "centre's_charge_e": {"intrinsic": 1.09, "Bader": 1.55}, "dipole_moment_D": 3.26, "highest_filled_level_eV": -7.12, "orbital_gap_eV": 6.48, "zero_point_energy_kJ_per_mol": 285.5, "entropy_at_298_K_J_per_mol_K": 422, "strongest_harmonic_infrared_bands_[cm⁻¹,km/mol]": [[195, 23], [517, 13], [543, 47], [792, 203], [3064, 21]], "atoms_Å": "Sn 0.000 0.000 0.000; C 1.862 -1.041 -0.134; H 1.713 -2.090 0.118; H 2.576 -0.605 0.563; H 2.258 -0.967 -1.148; C 0.205 2.105 -0.313; H 0.934 2.507 0.388; H -0.754 2.594 -0.151; H 0.540 2.298 -1.332; C -1.528 -0.872 -1.214; H -2.470 -0.354 -1.040; H -1.647 -1.923 -0.956; H -1.260 -0.788 -2.268; I -0.828 -0.287 2.569"}}, {"species": "SnMe2I", "name": "iododimethyltin", "formula": "C2H6ISn", "spin": "doublet", "⟨S²⟩_in_ωB97M-V": 0.753, "starts_relaxed": {"by the learned potential": 16, "by DFT, until clearly higher": 1}, "in_PBE0-D3(BJ)": {"bonds_to_the_centre": [{"ligand": "Me", "count": 2, "distances_Å": {"Sn–C": 2.162}, "bond_order": 0.9, "relaxed_force_constant_N_per_m": 188, "ligand's_intrinsic_charge_e": -0.24}, {"ligand": "I", "count": 1, "distances_Å": {"Sn–I": 2.722}, "bond_order": 0.97, "relaxed_force_constant_N_per_m": 134, "ligand's_intrinsic_charge_e": -0.27}], "angles_degrees": {"C–Sn–C": [111], "C–Sn–I": [105]}, "centre's_charge_e": {"intrinsic": 0.75, "Bader": 1.12}, "centre's_intrinsic_spin_population": 0.71, "dipole_moment_D": 3.0, "highest_filled_level_eV": -5.92, "orbital_gap_eV": 2.69, "zero_point_energy_kJ_per_mol": 188.7, "entropy_at_298_K_J_per_mol_K": 393, "strongest_harmonic_infrared_bands_[cm⁻¹,km/mol]": [[192, 20], [490, 14], [512, 23], [738, 24], [786, 46]], "atoms_Å": "Sn 0.000 0.000 0.000; C -1.477 0.001 -1.579; H -1.897 -0.997 -1.688; H -1.017 0.316 -2.514; H -2.264 0.701 -1.295; C 0.720 2.005 0.370; H 1.306 2.351 -0.480; H 1.331 2.013 1.271; H -0.150 2.648 0.511; I -1.376 -0.678 2.248"}}, {"species": "Me", "name": "methyl radical", "formula": "CH3", "smiles": "[CH3]", "spin": "doublet", "⟨S²⟩_in_ωB97M-V": 0.753}], "run_times": ["search over shapes, conformers and spins, with the learned potential OrbMol-v2, 3 runs (4 to 14 atoms): 14 to 34 s each on 4 vCPUs (AMD EPYC).", "PBE0-D3(BJ) relaxations and vibrations, in the DFT code (14 atoms): 179 s on 8 vCPUs (AMD EPYC).", "single points in four functionals, with PBE0's charges and bond orders, in the DFT code (14 atoms): 96 s on 8 vCPUs (AMD EPYC).", "PBE0-D3(BJ) relaxations and vibrations, in the DFT code, 2 runs (4 to 10 atoms): 14 to 377 s each on 4 vCPUs (AMD EPYC, Intel Xeon).", "single points in four functionals, with PBE0's charges and bond orders, in the DFT code, 2 runs (4 to 10 atoms): 15 to 79 s each on 4 vCPUs (AMD EPYC).", "PBE0 single points without and with spin–orbit coupling, in the DFT code, 3 runs (4 to 14 atoms): 3 to 32 s each on 4 vCPUs (AMD EPYC).", "CCSD(T) in a triple-zeta basis, and MP2 in a quadruple-zeta one, in the DFT code, 2 runs (10 to 14 atoms): 99 to 143 s each on 16 vCPUs (AMD EPYC).", "CCSD(T) in a triple-zeta basis, and MP2 in a quadruple-zeta one, in the DFT code (4 atoms): 4 s on 4 vCPUs (AMD EPYC).", "PBE0-D3(BJ) single points of the two unrelaxed fragments, in the DFT code (10 atoms): 7 s on 4 vCPUs (AMD EPYC)."]}